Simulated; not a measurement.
{"formula": "RaPb2(CO3)2F2", "space_group": "R-3m", "property": "spin–orbit splittings at the band edges", "method": {"name": "r²SCAN with spin–orbit coupling", "program": "dft", "known_error": "In our tests on 11 semiconductors with no atom heavier than tellurium, r²SCAN's split-off energies were typically 5% under the measured ones (in Carrier and Wei, arXiv:cond-mat/0403409), while its gaps are usually too narrow, and its spin splittings have had only one test against measurement (Sakano et al., arXiv:1205.3005)."}, "notes": ["The bands, and so the gap, were made self-consistent with spin–orbit coupling, with no atom moved.", "The crystal has an inversion, which with time reversal keeps every level twofold, so no band's spins are split.", "Coordinates of k are in the reciprocal axes of the conventional cell.", "The remaining notes are on the crystal's structure and ground state.", "Nearly all the compounds of Ra from which the hull is built are copies of like elements' compounds, so a missing competing phase is likelier than usual.", "The gap in r²SCAN+rVV10 is typically 20 to 30% too narrow, by our tests.", "With spin–orbit coupling a gap in r²SCAN+rVV10 is usually too narrow, so it needn't be nearer the real one than the gap without."], "structure": {"cell": {"a": 5.18, "c": 23.477}, "sites": [["Ra", "3a", 0, 0, 0], ["Pb", "6c", 0, 0, 0.2139], ["C", "6c", 0, 0, 0.4326], ["O", "18h", 0.1434, 0.8566, 0.5667], ["F", "6c", 0, 0, 0.3089]], "relaxed_in": "r²SCAN+rVV10", "starting_structure": "a guess, made by putting other elements into another crystal's structure, with its cell estimated from like compounds, by learned potentials and a fit to DFT's volumes"}, "values": {"r²SCAN_gap_without_the_coupling_eV": 4.7, "r²SCAN_gap_with_the_coupling_eV": 4.3, "valence_top_at": "near k = (0.42, 0.16, 0.5)", "conduction_bottom_at": "near k = (0.33, 0.35, 0.25)", "valence_spin_splitting_meV": 0, "valence_spin_splitting_coefficient_α_eV_Å": 0, "conduction_spin_splitting_meV": 0, "conduction_spin_splitting_coefficient_α_eV_Å": 0}, "ground_state": {"method": "r²SCAN+rVV10", "program": "dft", "energy_above_hull_meV_per_atom": 0, "magnetic_order": "none"}, "notes_on_the_results": {"notes": ["Without the coupling, neither edge is a threefold level that lies clear of the other bands, so no split-off energy is given."]}, "run_times": {"this_property": ["r²SCAN single point, 2 runs (13 atoms): 8 s (49 k-points) and 16 s (196 k-points) on 4 vCPUs (Intel Xeon).", "r²SCAN single point with band energies, 3 runs (13 atoms, 49 k-points): from 8 s (bands at 15 k-points) to 16 s (bands at 52 k-points) on 4 vCPUs (Intel Xeon), summing to 38 s.", "r²SCAN+SOC single point with band energies (13 atoms, 49 k-points, with a search for the band edges over many further k-points): 3.2 min on 16 vCPUs (Intel Xeon).", "Together these used 56 vCPU-minutes."]}}